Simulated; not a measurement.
{"formula": "Hf4Zr2In3C3", "space_group": "C2/c", "property": "orbital make-up of the electronic states", "method": {"name": "r²SCAN, with Löwdin's projections of the states", "program": "our DFT code", "known_error": "In our tests on 61 crystals, our DFT code and VASP agreed within 0.05 eV on a centre and 1 point on a share nine times in ten, but another choice of orbitals often changes a share by 10 to 60% of itself, and typically moves a centre by 0.1 eV, or by 0.3 for an early metal's d and 0.7 for a metal's p."}, "notes": ["Our DFT code projects the states on free atoms' orbitals, made orthogonal by Löwdin's method, and our own script averages over energy, so counts and shares are approximate.", "A shell's centre is the mean energy of the middle 80% of its filled states, over all its element's atoms, and its marks are the means around their 10% and 90% points. Its count includes its share of the bonds, so a formally empty shell has one too.", "Energies are from the Fermi level, and states are counted down to −17 eV. A shell may have gaps between its marks, so its centre is a mean and needn't be a level. Weight in a distant band can pull a mark far out, and the centre too.", "Densities of states are of both spins, and are converged to about 5%, except beside narrow peaks and in dips. Those at the Fermi level are averaged over about 0.1 eV, so beside a steep edge they take in its tail.", "The rest of the states lies in shells that aren't named, such as most elements' outer s, or in no orbital, as between the atoms. Most metals' empty p shells aren't projected on, so their neighbours' counts and shares take in part of that weight.", "These states are calculated without spin–orbit coupling, which would split Hf 5d and In 5p."], "values": {"filled_shells": {"Hf 5d": {"electrons_per_atom": 2.9, "centre_eV": -2.69, "lower_mark_eV": null, "upper_mark_eV": -0.6}, "Zr 4d": {"electrons_per_atom": 2.9, "centre_eV": -2.5, "lower_mark_eV": null, "upper_mark_eV": -0.5}, "In 5s": {"electrons_per_atom": 1.2, "centre_eV": -5.35, "lower_mark_eV": -7.9, "upper_mark_eV": -2.2}, "In 5p": {"electrons_per_atom": 2.2, "centre_eV": -2.45, "lower_mark_eV": null, "upper_mark_eV": -0.8}, "C 2p": {"electrons_per_atom": 3.3, "centre_eV": -3.48, "lower_mark_eV": -5.0, "upper_mark_eV": -2.4}}, "states_at_the_fermi_level_per_eV_per_atom": 0.24, "mean_states_per_eV_per_atom_in_ranges_from_the_fermi_level": {"−1.5 to 0 eV": 0.57, "−0.3 to 0 eV": 0.26, "0 to 0.3 eV": 0.24, "0 to 1.5 eV": 0.33}, "shares_at_the_fermi_level_percent": {"Hf 5d": 51, "Zr 4d": 27, "In 5p": 11, "In 5s": 3, "C 2p": 3, "the rest": 4}, "states_at_the_fermi_level_per_eV_per_atom_of_its_element": {"Hf 5d": 0.37, "Zr 4d": 0.39, "In 5s": 0.029, "In 5p": 0.11, "C 2p": 0.028}}, "structure": {"cell": {"a": 9.991, "b": 5.768, "c": 15.24, "beta": 102.62}, "sites": [["Hf", "8f", 0.1104, 0.0848, 0.0814], ["Hf", "8f", 0.2236, 0.0825, 0.4186], ["Zr", "8f", 0.0545, 0.4174, 0.9158], ["In", "4e", 0, 0.9239, 0.25], ["In", "8f", 0.1703, 0.4132, 0.2503], ["C", "4c", 0.25, 0.25, 0], ["C", "8f", 0.0844, 0.2467, 0.5]], "relaxed_in": "r²SCAN", "starting_structure": "a calculated one from the Open Quantum Materials Database"}, "ground_state": {"method": "r²SCAN", "program": "our DFT code", "energy_above_hull_meV_per_atom": 0, "magnetic_order": "none"}, "notes_on_the_results": {"notes": ["Part of Hf 5d lies far down, among the s bands, which pull its lower mark down to −7.9 eV, so that isn't given as a value.", "Part of Zr 4d lies far down, among the s bands, which pull its lower mark down to −7.2 eV, so that isn't given as a value.", "Part of In 5p lies far down, among the s bands, which pull its lower mark down to −6.5 eV, so that isn't given as a value.", "Within 1.5 eV of the Fermi level the density of states, per eV and atom and averaged over about 0.1 eV, is highest (0.93) at −1.15 eV. It stays above half of that from −1.88 to −0.58 eV, which reaches beyond those 1.5 eV. Within 1.5 eV of the Fermi level it is lowest (0.23) at −0.05 eV."]}, "run_times": {"this_property": ["Our DFT code, r²SCAN single point with density of states (24 atoms, 147 k-points, 980-point k-mesh for the density of states): 3.5 min on 16 vCPUs (Intel Xeon)."]}}